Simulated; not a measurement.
{"formula": "Sr2ZnSbO6", "space_group": "P2_1/c", "property": "magnetic ground state among collinear orders", "method": {"name": "r²SCAN", "program": "dft", "known_error": "On oxides and halides that come out as metals without a U in our tests, it told rightly whether a magnet has a net moment or is an antiferromagnet in 25 of 44, and gave moments to 32 of 38 that have no magnetic order. Its competing phases and elements may have used any of our builds. Put on one zero, their energies agreed within 0.13 meV per atom in nine of ten, but about one magnetic run in fifty ended in another state."}, "notes": ["The moments are spins alone, and a site's is that within a sphere whose radius is about 0.4 of its atom's shortest bond.", "A label such as O1 counts that element's sites, in the structure's order.", "The values with spin–orbit coupling rest on a further run, with no atom moved and the spins started along c. All the others leave it out.", "r²SCAN can give a metal moments that are too large, or that the real one lacks, and can choose the wrong order."], "caution": "Some of these results are doubtful; see the notes after them.", "values": {"magnetic_order": "ferromagnetic", "kind_of_order_is_decided_in_this_method": true, "net_moment_μB_per_formula_unit": 1.0, "magnetisation_T": 0.092, "site_moments_μB": {"Zn": 0.09, "O1": 0.15, "O2": 0.15, "O3": 0.15}, "spin_polarisation_at_fermi_level_percent": -93, "with_spin_orbit": {"sizes_of_spin_moments_μB": {"O": 0.15}, "net_spin_moment_μB_per_formula_unit": 1.0}, "without_it_on_the_same_k_points": {"sizes_of_spin_moments_μB": {"O": 0.15}, "net_spin_moment_μB_per_formula_unit": 1.0}, "list_of_orders": [{"order": "parallel spins", "energy_meV_per_magnetic_atom": 0}, {"order": "no moments", "energy_meV_per_magnetic_atom": 35}]}, "structure": {"cell": {"a": 5.688, "b": 5.605, "c": 9.777, "beta": 125.4}, "sites": [["Sr", "4e", 0.246, 0.0098, 0.7485], ["Zn", "2a", 0, 0, 0], ["Sb", "2d", 0.5, 0, 0.5], ["O", "4e", 0.2129, 0.232, 0.4714], ["O", "4e", 0.2393, 0.741, 0.471], ["O", "4e", 0.3099, 0.0033, 0.2554]], "relaxed_in": "r²SCAN", "starting_structure": "a calculated one from the Alexandria database"}, "ground_state": {"method": "r²SCAN", "program": "dft", "energy_above_hull_meV_per_atom": 66}, "notes_on_the_results": {"notes": ["By their coarse meshes of k-points, the list's energies can be several meV off.", "The polarisation is averaged over about 0.1 eV, and is negative since it favours the minority spin.", "This is the lowest state found from 51 collinear starts. The list's distances and energies, per Zn, are from rougher runs with fewer k-points, on the structure relaxed from parallel spins. With the two compared states relaxed and with the full k-points, the best other state lies 30 meV per Zn higher.", "The majority spin has a gap of 3.37 eV, with the Fermi level within 0.05 eV of its lower edge. The crystal's carriers and moments are those of holes in its anions' p bands. A functional without exact exchange spreads such holes too far, and so can a hybrid on the same symmetric structure. A real crystal would probably trap them, on single anions or in bonds between two, and not be a magnetic metal."]}}